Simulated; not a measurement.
{"formula": "Na2LaPrS4", "space_group": "P2/m", "property": "band gap", "method": {"name": "HSE06, without phonons or spin–orbit coupling", "program": "our DFT code", "known_error": "In our tests on six semiconductors with 4f electrons in the core, HSE06's gap was narrower than the measured one, mostly an edge of absorption, by 0.35 eV on average and by up to 0.6."}, "notes": ["HSE06's band edges were sought on its k-mesh, at points where the ground state's bands lie at or near their edges, and where its own levels pointed to a narrower gap. So a place that symmetry doesn't fix is usually taken from those bands, and is only rough.", "Real 4f levels can lie within the gap, and absorb light below it.", "Coordinates of k are in the reciprocal axes of the conventional cell.", "The remaining notes are on the crystal's structure and ground state.", "Pr is calculated as trivalent, with its 4f electrons held in the core, so their moment and levels are left out. Its PAW file is pslibrary's, regenerated with an added f projector that was set by agreement with VASP."], "values": {"band_gap_eV": 3.14, "gap_type": "indirect", "valence_top_at": "near k = (0.04, 0.07, −0.17)", "conduction_bottom_at": "zone-boundary point k = (0.5, 0.5, −0.5)", "least_direct_gap_eV": 3.18, "least_direct_gap_at": "Γ"}, "structure": {"cell": {"a": 7.001, "b": 4.175, "c": 7.231, "beta": 110.12}, "sites": [["Na", "1a", 0, 0, 0], ["Na", "1f", 0, 0.5, 0.5], ["La", "1e", 0.5, 0.5, 0], ["Pr", "1g", 0.5, 0, 0.5], ["S", "2m", 0.2606, 0, 0.7517], ["S", "2n", 0.2608, 0.5, 0.2555]], "relaxed_in": "r²SCAN+rVV10", "starting_structure": "a calculated one from the Alexandria database"}, "ground_state": {"method": "r²SCAN+rVV10", "program": "our DFT code", "energy_above_hull_meV_per_atom": 0, "band_gap_eV": 2.61, "magnetic_order_without_4f_moments": "none"}, "run_times": {"this_property": ["Our DFT code, HSE06 single point with band energies (8 atoms, 48 k-points, bands at 6 k-points): 51 s on 16 vCPUs (Intel Xeon)."]}}